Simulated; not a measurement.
{"formula": "Ca3SnO", "space_group": "Pm-3m", "property": "phonon-limited carrier mobility", "of": {"carriers": "holes"}, "method": {"name": "An attempt at the Boltzmann equation with all phonons and electron–phonon matrix elements in PBEsol at the structure given", "program": "ABINIT 10.8.3"}, "notes": ["The remaining notes are on the crystal's structure and ground state.", "With spin–orbit coupling a gap in r²SCAN is usually too narrow, so it needn't be nearer the real one than the gap without."], "caution": "Some of these results are doubtful; see the notes after them.", "structure": {"cell": {"a": 4.817}, "sites": [["Ca", "3c", 0, 0.5, 0.5], ["Sn", "1a", 0, 0, 0], ["O", "1b", 0.5, 0.5, 0.5]], "relaxed_in": "r²SCAN", "starting_structure": "a measured one from the Crystallography Open Database"}, "values": {"drift_mobility_300K_cm2_per_V_s": null}, "ground_state": {"method": "r²SCAN", "program": "our DFT code", "energy_above_hull_meV_per_atom": 0, "magnetic_order": "none"}, "notes_on_the_results": {"notes": ["No value is given, since we calculate the scattering in PBEsol, in which this crystal's valence and conduction bands overlap or lie under 0.1 eV apart, or else meet once spin–orbit coupling is added.", "The remaining notes are on the crystal's structure and ground state.", "In r²SCAN, a gap as narrow as this crystal's is often half the real one, or less."], "on_the_method": {"known_error": "It leaves out defects, dopants, polarons and two-phonon scattering, and our tests, in which ten mobilities came out 0.7 to 3.2 times those measured, had no run that failed a check, as this one did."}}, "run_times": {"this_property": ["ABINIT, PBEsol search for band valleys with its ground state (5 atoms): 1.8 min on 32 vCPUs (AMD EPYC)."]}}